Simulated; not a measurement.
{"formula": "C7H6Cl2N4", "space_group": "P2_1/c", "property": "point defect", "of": {"defect": "F on Cl's site", "site": ["Cl", "4e", 0.3892, 0.1036, 0.7794]}, "method": {"name": "DD-RSH-CAM supercell at one k-point, with the atoms held where r²SCAN+rVV10 left them after a search in PBEsol, and corrected for its size", "program": "VASP 6.6.1, with our DFT code for the band gap and the permittivities, and pydefect 0.10.1 for the correction"}, "notes": ["Charges from +2 to −2 were calculated, in a supercell of 228 atoms whose images lie 10.0 Å apart. There, at one mean-value k-point, away from Γ, VASP relaxed 15 defect structures with PBEsol, and then, with r²SCAN+rVV10, the best at each charge that the defect held. A relaxation stops, often at its first step in the second functional, once it is predicted to gain under 4 meV more in the first or 8 meV in the second, and that gain is counted. One that runs out of steps may have up to 50 meV left. The size correction (after Kumagai and Oba) uses a static permittivity of 2.7 to 3.8 by axis. Of two sites it is on the one that is lowest at a charge of 0, by 0.25 eV in PBEsol. Its other charges were started only there, and on another site its levels may differ.", "The exact exchange is cut off at 8.5 Å, the radius of a sphere of the supercell's volume, but the nearest images lie only 10.0 Å apart. A bond's or an ion's electrons spread over an Å or two, so they partly exchange with their own copies, which lowers the valence band, and can put a level in DD-RSH-CAM too high in the gap by perhaps 0.2 eV.", "An electron that might trap itself beside it wasn't sought.", "The remaining notes are on the crystal's structure and ground state.", "In a crystal of molecules, the gap in r²SCAN+rVV10 was typically 35 to 45% narrower than by G₀W₀ in our tests."], "caution": "Some of these results are doubtful; see the notes after them.", "values": {"stable_charges": null, "transition_levels": null}, "structure": {"cell": {"a": 4.127, "b": 10.005, "c": 21.21, "beta": 98.42}, "sites": [["C", "4e", 0.0611, 0.0022, 0.418], ["C", "4e", 0.0725, 0.0125, 0.9248], ["C", "4e", 0.1717, 0.0027, 0.1258], ["C", "4e", 0.1542, 0.1389, 0.4378], ["C", "4e", 0.1704, 0.1426, 0.9438], ["C", "4e", 0.2816, 0.1366, 0.1513], ["C", "4e", 0.3112, 0.6176, 0.6553], ["H", "4e", 0.1573, 0.2154, 0.1216], ["H", "4e", 0.1809, 0.5678, 0.9532], ["H", "4e", 0.2032, 0.0113, 0.5908], ["H", "4e", 0.1988, 0.5719, 0.4496], ["H", "4e", 0.2301, 0.1488, 0.2001], ["H", "4e", 0.5456, 0.1496, 0.1531], ["N", "4e", 0.0108, 0.2481, 0.9107], ["N", "4e", 0.2315, 0.74, 0.6387], ["N", "4e", 0.3879, 0.1742, 0.4842], ["N", "4e", 0.4001, 0.19, 0.9887], ["Cl", "4e", 0.2059, 0.5389, 0.8433], ["Cl", "4e", 0.3892, 0.1036, 0.7794]], "relaxed_in": "r²SCAN+rVV10", "starting_structure": "a measured one from the Crystallography Open Database"}, "ground_state": {"method": "r²SCAN+rVV10", "program": "our DFT code", "energy_above_hull_meV_per_atom": 360, "magnetic_order": "none"}, "notes_on_the_results": {"notes": ["VASP then ran DD-RSH-CAM on one of the defect's structures and on the perfect cell, with the atoms held. Those are the states that were stable in r²SCAN or might become so, and the hybrid hasn't tested any other charge. The valence-band top is the perfect cell's highest level, moved by r²SCAN's step from its k-point to the true top, and the gap of 5.2 eV is DD-RSH-CAM's by our DFT code. DD-RSH-CAM's share of exact exchange falls from 100% at short range to 35% at long range, which is the inverse of the crystal's electronic permittivity, and is half way between at 0.4 Å.", "Its levels in DD-RSH-CAM aren't settled, since the exact exchange reaches too far for a supercell of this shape.", "Counting from the valence-band top, the study from r²SCAN+rVV10's energies, in HSE06's gap of 3.6 eV, has no level in the gap.", "These further numbers aren't settled. DD-RSH-CAM has only a state at a charge of 0, and so no level.", "The remaining notes are on the crystal's structure and ground state.", "Its volume ends 6% smaller than in the measured structure from which it began. The calculation leaves out thermal and zero-point expansion."], "on_the_method": {"known_error": "This sort of defect wasn't checked systematically, but donors' levels deeper than 0.1 eV were 0.4 eV from measured ones on average, and anion vacancies' 0.2 eV."}}, "run_times": {"this_property": ["Our DFT code, r²SCAN DFPT permittivity and Born charges with their ground state (76 atoms, 20 k-points, further k-points of its own for the field's response): 62 s on 16 vCPUs (Intel Xeon).", "Our DFT code, RPA@r²SCAN dielectric matrix at one q-point with its ground state (76 atoms, 2 k-points, 3,614 empty bands, 100 eV screening cutoff): 11 min on 16 vCPUs (Intel Xeon).", "Our DFT code, DD-RSH-CAM single point (76 atoms, 10 k-points): 4.0 min on 32 vCPUs (Intel Xeon).", "Our DFT code, DD-RSH-CAM's screened stand-in single point with band energies (76 atoms, 10 k-points, bands at 2 k-points): 4.9 min on 32 vCPUs (Intel Xeon).", "Our DFT code, r²SCAN single point, 2 runs (76 atoms): 12 s (12 k-points) and 17 s (48 k-points) on 16 vCPUs (Intel Xeon).", "Our DFT code, r²SCAN single point with band energies, 4 runs (76 atoms): from 11 s (12 k-points, bands at 8 k-points) to 31 s (12 k-points, bands at 42 k-points) on 16 vCPUs (Intel Xeon), summing to 70 s.", "Our DFT code, HSE06 single point with band energies (76 atoms, 10 k-points, bands at 2 k-points): 4.5 min on 32 vCPUs (Intel Xeon).", "Our DFT code, r²SCAN DFPT Γ-point phonons, permittivity and Born charges with their ground state (76 atoms, 20 k-points, further k-points of its own for the field's response): 4.7 min on 16 vCPUs (Intel Xeon).", "pydefect, finite-size charge corrections, 11 runs: 3 to 4 s each on 4 vCPUs, summing to 38 s.", "Its runs, timed or not, include those on the perfect crystal, and the semilocal search for the defect's structures."]}}